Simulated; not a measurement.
{"formula": "LaAlO3", "space_group": "R-3c", "property": "a dopant's or impurity's charge states, levels and formation energy", "of": {"defect": "Br on O's site"}, "series": ["Guests on O's site in LaAlO3 (R-3c)", "Br on O's site in different crystals"], "results": {"r²SCAN": {"method": {"name": "r²SCAN supercell at one k-point, searched from several starting structures in PBEsol, corrected for its size, and set against HSE06's band edges, with the energies of the states that are stable or nearly so from a larger supercell of 200 atoms", "program": "VASP 6.6.1 for the supercells and the alignment of the band edges, and our DFT code for the host's permittivities, gap in HSE06 and competing phases, with our own scripts for the search, the relaxations and the size correction", "known_error": "As it's run here, 16 levels of single donors were 0.12 eV from measured ones on average, or 39% of their mean depth. It gave no value for 4 more, which may be the harder ones. The tests of the method as it's run here weren't blind: the calculation, and our rules for which values count, were refined after results on those cases had been seen, though nothing was fitted to them. With earlier builds and no larger supercell, a blind test missed our pass mark on 20 donors, whose depths were 0.15 eV from measured ones on average (75% of the mean depth). Formation energies were checked only for 8 interstitial 3d metals in Si, and were 0.43 eV (16%) from measured ones on average, and mostly too low.", "formation_energies": "They are VASP's, all lowered by 0.10 eV, which is our DFT code's difference from it on single points at a charge of +1, each with its own elements. That is because VASP's PAW files here are lighter."}, "values": {"host_band_gap_in_HSE06_eV": 5.32, "stable_charges": [1, 0], "further_charges_may_be_stable": true, "transition_levels": [{"charges": "+1/0", "rests_on": "a hydrogen-like model with r²SCAN's band mass", "above_valence_band_eV": 5.3, "below_conduction_band_eV": 0.01, "kind": "shallow donor"}], "formation_energy_with_fermi_level_at_valence_band_top_eV": {"+1": 1.54, "0": 6.84}, "formation_energy_with_fermi_level_in_mid_gap_eV": 4.2, "growth_for_these_energies": {"favours_the_defect": "most", "chemical_potentials_from_elements_at_0_K_eV": {"Br": -2.8, "O": -5.45}, "in_equilibrium_with": ["solid LaAl₃ from the Materials Project", "solid LaOBr from the Materials Project", "solid Al₂O₃ from the Materials Project"]}}, "bader_charges": {"method": "Bader's partition of r²SCAN's density in our DFT code, on VASP's structures and spins, in units of e. They are usually much smaller than formal charges.", "by_the_cell's_charge": {"+1": {"guest": -0.76, "atom_that_it_replaces": -1.58, "nearest_neighbours": [{"element": "La", "count": 4, "mean_charge": 2.12, "in_the_perfect_crystal": 2.15}, {"element": "Al", "count": 2, "mean_charge": 2.58, "in_the_perfect_crystal": 2.6}]}}}, "second_code": {"method": "Our DFT code repeated the stable states in r²SCAN as single points on VASP's structures and spins, with its own PAW files and its own energies of the elements. It then searched each for a lower electronic state, with the spin free and the atoms held. The structures, the band edges, any change in a larger supercell and any hydrogen-like estimate are taken from the first calculation, so those aren't checked.", "formation_energy_from_the_elements_in_mid_gap": {"VASP_eV": 6.95, "dft_eV": 6.85, "difference_as_percent": -1.4}, "search_by_charge": {"+1": "It found no state more than 0.05 eV lower."}}}, "HSE06": {"method": {"name": "HSE06 supercell at one k-point, with the atoms relaxed from where r²SCAN left them after a search in PBEsol, and corrected for its size, with r²SCAN's changes of energy in a larger supercell of 200 atoms", "program": "Our DFT code, after the semilocal runs in VASP 6.6.1, with our own scripts for the search, the relaxations and the size correction", "known_error": "As it's run here, 19 levels of single donors were 0.10 eV from measured ones on average, or 32% of their mean depth. It gave no value for 1 more, which may be the harder ones. The tests of the method as it's run here weren't blind: the calculation, and our rules for which values count, were refined after results on those cases had been seen, though nothing was fitted to them. With an earlier build of VASP, no larger supercell and the atoms held, a blind test missed our pass mark on 20 donors, whose depths were 0.13 eV from measured ones on average (59% of the mean depth)."}, "values": {"host_band_gap_eV": 5.48, "stable_charges": null, "transition_levels": null}}, "DD-RSH-CAM": {"method": {"name": "DD-RSH-CAM supercell at one k-point, with the atoms relaxed from where r²SCAN left them after a search in PBEsol, and corrected for its size, with r²SCAN's changes of energy in a larger supercell of 200 atoms", "program": "Our DFT code, after the semilocal runs in VASP 6.6.1, with our own scripts for the search, the relaxations and the size correction", "known_error": "As it's run here, 20 levels of single donors were 0.15 eV from measured ones on average, or 50% of their mean depth, and mostly too deep. The tests of the method as it's run here weren't blind: the calculation, and our rules for which values count, were refined after results on those cases had been seen, though nothing was fitted to them. With an earlier build of VASP, no larger supercell and the atoms held, a blind test missed our pass mark on 17 donors, whose depths were 0.19 eV from measured ones on average (79% of the mean depth)."}, "values": {"stable_charges": null, "transition_levels": null}}}, "agreement": "This defect has settled charges or levels only in r²SCAN, so no other functional confirms them.", "formation_energy_from_the_elements_in_mid_gap": {"about": "The guest comes from its element at 0 K, and any atom that it replaces returns to its own, so no compound limits their chemical potentials. The Fermi level is in the middle of HSE06's gap, and each method has its own lowest charge there. The elements have r²SCAN's structures and magnetic orders in each method, but for weak moments and moves worth under 0.05 eV, and any change that r²SCAN found in a larger supercell is added in each. Unless it's noted otherwise, the r²SCAN and rev-vdW-DF2 values are VASP's, shifted by our DFT code's difference from it on single points in r²SCAN. The HSE06 value comes from the same code and supercells as its levels, with no dispersion forces. The rev-vdW-DF2 value comes from single points in VASP on r²SCAN's structures and spins, at each charge within 0.5 eV of the lowest in r²SCAN. HSE06's and rev-vdW-DF2's formation energies haven't been checked against measurements.", "r²SCAN": {"program": "VASP, shifted towards our DFT code", "charge": 1, "energy_eV": 6.85}, "HSE06": {"no_value": "It isn't settled in this method."}, "rev-vdW-DF2": {"program": "VASP, shifted towards our DFT code", "charge": 1, "energy_eV": 6.89}, "agreement": {"on_the_sign": "they agree", "spread_eV": 0.04, "spread_as_percent_of_the_mean_size": 1}}, "explaining_quantities": {"about": "These are for the first supercell, and the charges that came out stable, except those whose energy is only an estimate. Each functional relaxes from the last one's structure, and stops once it's predicted to gain under 8 meV more (16 in r²SCAN, after its first step), so distances may be a few hundredths of an Å off its own minimum, or still the last one's. One k-point can split bonds that should be equal, by as much as 6% for a soft centre in a narrow gap, and so a splitting of that size doesn't show a real distortion. A guest's move off its site may be false too. Orbitals are Kohn–Sham ones at the supercell's one k-point, which misses the band edges, and count from that functional's own valence-band top with no correction for the cell's charge, so they aren't transition levels. The nearest atoms needn't all be bonded.", "host_band_edges_on_r²SCAN's_structure_with_the_mean_potentials_aligned": {"r²SCAN": {"valence_band_top_eV": 0.0, "conduction_band_bottom_eV": 4.39}, "HSE06": {"valence_band_top_eV": -0.78, "conduction_band_bottom_eV": 4.54}}, "host_static_permittivity_in_r²SCAN_principal_values": [26.1, 26.1, 29.2], "r²SCAN": {"moments_and_shares": "within VASP's atomic spheres", "nearest_atoms_of_the_replaced_atom_Å": {"Al": [1.9, 1.9]}, "by_charge": {"+1": {"nearest_atoms_Å": {"Al": [2.27, 2.28], "La": [2.73], "O": [2.8, 2.8, 2.8, 2.8, 2.8, 2.8, 2.81, 2.81]}, "guest_off_its_site_Å": 0.15, "largest_move_of_a_host_atom_Å": 0.36, "the_cell's_moment_μB": 0, "highest_filled_orbital": {"eV": 0.06, "percent_on_the_guest": 10}, "lowest_empty_orbital": {"eV": 4.7, "percent_on_the_guest": 1}}}}, "HSE06": {"moments_and_shares": "Hirshfeld's and Voronoi's, in our DFT code", "nearest_atoms_of_the_replaced_atom_Å": {"Al": [1.9, 1.91]}, "by_charge": {"+1": {"is_settled": false, "nearest_atoms_Å": {"Al": [2.28, 2.28], "La": [2.73], "O": [2.8, 2.8, 2.8, 2.8, 2.81, 2.82, 2.82, 2.82]}, "guest_off_its_site_Å": 0.13, "largest_move_of_a_host_atom_Å": 0.37, "the_cell's_moment_μB": 0, "highest_filled_orbital": {"eV": 0.11, "percent_on_the_guest": 11}, "lowest_empty_orbital": {"eV": 5.82, "percent_on_the_guest": 1}}, "-1": {"is_settled": false, "nearest_atoms_Å": {"Al": [2.26, 2.26], "O": [2.79, 2.8, 2.8, 2.8, 2.8, 2.8, 2.8, 2.81]}, "guest_off_its_site_Å": 0.18, "largest_move_of_a_host_atom_Å": 0.36, "the_cell's_moment_μB": 0, "highest_filled_orbital": {"eV": 5.22, "percent_on_the_guest": 5}, "lowest_empty_orbital": {"eV": 6.03, "percent_on_the_guest": 1}}}}, "DD-RSH-CAM": {"moments_and_shares": "Hirshfeld's and Voronoi's, in our DFT code", "nearest_atoms_of_the_replaced_atom_Å": {"Al": [1.9, 1.91]}, "by_charge": {"+1": {"is_settled": false, "nearest_atoms_Å": {"Al": [2.29, 2.29], "La": [2.74], "O": [2.81, 2.81, 2.81, 2.81, 2.82, 2.82, 2.82, 2.82]}, "guest_off_its_site_Å": 0.13, "largest_move_of_a_host_atom_Å": 0.37, "the_cell's_moment_μB": 0, "highest_filled_orbital": {"eV": 0.14, "percent_on_the_guest": 12}, "lowest_empty_orbital": {"eV": 6.84, "percent_on_the_guest": 1}}, "-1": {"is_settled": false, "nearest_atoms_Å": {"Al": [2.26, 2.26], "O": [2.8, 2.8, 2.8, 2.8, 2.8, 2.8, 2.8, 2.81]}, "guest_off_its_site_Å": 0.18, "largest_move_of_a_host_atom_Å": 0.37, "the_cell's_moment_μB": 0, "highest_filled_orbital": {"eV": 5.67, "percent_on_the_guest": 5}, "lowest_empty_orbital": {"eV": 7.06, "percent_on_the_guest": 1}}}}}, "structure": {"host": {"relaxed_in": "r²SCAN", "relaxed_by": "our DFT code", "cell": {"a": 5.369, "c": 13.111}, "sites": [["La", "6a", 0, 0, 0.25], ["Al", "6b", 0, 0, 0], ["O", "18e", 0.47, 0, 0.25]], "starting_structure": "a measured one from the Crystallography Open Database"}, "defect_in_r²SCAN": {"supercell_vectors_Å": [[-5.369, 3.1, 8.74], [-5.369, -3.1, -8.74], [0.0, -6.199, 8.74]], "the_16_nearest_atoms_from_the_guest_by_charge_Å": {"+1": [["Al", 0.34, -1.84, -1.3], ["Al", 0.34, 1.84, 1.29], ["La", -2.73, 0.01, 0.0], ["O", -0.98, -1.05, -2.4], ["O", 1.59, 2.31, -0.06], ["O", 1.68, -0.76, -2.11], ["O", -0.98, 1.06, 2.4], ["O", 1.59, -2.31, 0.05], ["O", -1.05, -2.59, -0.24], ["O", 1.68, 0.77, 2.11], ["O", -1.05, 2.59, 0.24], ["La", 0.36, -1.66, 2.32], ["La", 0.36, 1.65, -2.33], ["La", 3.03, 0.0, 0.0], ["O", -2.11, -1.45, 2.05], ["O", -2.11, 1.46, -2.06]]}}}, "notes": {"on all the methods": ["Charges from +1 to −1 were calculated, in a supercell of 80 atoms whose images lie 10.7 Å apart. There, at one mean-value k-point, away from Γ, VASP relaxed 39 defect structures with PBEsol, and then, with r²SCAN, the best at each charge that the defect held. A relaxation stops, often at its first step in the second functional, once it is predicted to gain under 4 meV more in the first or 8 meV in the second (16 after its first step), and that gain is counted. One that runs out of steps may have up to 50 meV left. The size correction (after Kumagai and Oba) uses a static permittivity of 26 to 29 by axis. Of the structures in PBEsol, 28 began from random distortions, at charges of +1, 0 and −1, and seven of these came to no usable end. Where PBEsol left other forms near the best there, the lowest few were relaxed in r²SCAN too. That stage found no clearly lower state that is counted. Since the first supercell's size can decide between close structures, one more of them, at a charge of 0, was relaxed in r²SCAN in a larger one too. No clearly lower state came of that.", "Every value leaves out spin–orbit coupling, which in r²SCAN hardly changes the host's gap.", "The host was relaxed with its symmetry kept. On a coarser k-mesh that both codes took, VASP's gap with the supercell's PAW files differs from our DFT code's in HSE06 by +0.005 eV (+0.1%), and in DD-RSH-CAM by +0.012 eV (+0.2%).", "DD-RSH-CAM's share of exact exchange comes from the electronic permittivity in r²SCAN, and wasn't made self-consistent. Fitted to the screening in the random-phase approximation on r²SCAN's bands, its inverse range is 1.53 Å⁻¹.", "The search can still miss a lower structure. In 91 settled defects of a random sample, twelve further random starting structures at each charge that they held lowered the least energy at some Fermi level by over 0.1 eV in 11, in r²SCAN's first supercell. The median of those falls was 0.4 eV (17% of the gap), and the largest 1.9 eV. Counting unstable charges too, 27 of 424 states fell by over 0.1 eV. This record's values include no such further random structures.", "To scale any error here, 0.1 eV is 1.9% of this crystal's gap in HSE06. The tests and other runs of ours that the methods' notes cite mostly used earlier builds of the programs."], "on r²SCAN": ["Aligned by the mean electrostatic potential, HSE06's valence-band top lies 0.78 eV below r²SCAN's, and its conduction-band bottom 0.14 eV above r²SCAN's, whose gap is 4.39 eV with the supercell's settings. Unless it is said below, a deep level stays put while those edges move, so its depth changes by that edge's shift.", "With r²SCAN, VASP also relaxed the states that are stable or nearly so in a larger supercell, of 200 atoms whose images lie 14.2 Å apart, and corrected them likewise. That changed their energies by −0.05 eV at +1, −0.18 eV at 0 and −0.40 eV at −1. The results include those changes, while the structures are the first cell's. Any other charge takes the change of the nearest one that was repeated. Counting from the valence-band top, the first cell alone gave (+1/0) shallow, about 0.014 eV from the conduction-band bottom by a hydrogen-like model.", "The level (+1/0) is shallow: no deeper state of its electron was found by a search that began in PBEsol, and a hydrogen-like model with a calculated band mass of 0.75 free-electron masses binds it by roughly 0.014 eV.", "At a charge of +1, it has 2 Al at 2.27 Å and 4 La at 2.73 to 3.03 Å, where O had 2 Al at 1.90 Å and 4 La at 2.52 to 2.85 Å.", "Much of the conduction-band bottom lies on La, whose 4f levels r²SCAN misplaces, so the defect's levels are less sure than usual. At a charge of −1 the extra electrons spread widely from each of the search's usual starting structures that settled in PBEsol, whose conduction band lies too low. So three distorted starting structures were relaxed again at a k-point where that band lies 0.26 eV higher. None gave a settled structure with those electrons localised in the gap. A DX centre isn't ruled out.", "With the Fermi level at the valence-band top, the formation energy is 12.21 eV at a charge of −1. By these runs that charge is never stable, and in a larger cell the defect may not keep it.", "Br₂ and O₂ are taken as no richer than at 1000 K and 1 bar, and all else is at 0 K.", "The supercell's shape and volume were held, and the strain around this Br reaches its images, so the formation energies may be too high or too low.", "HSE06 often makes so wide a gap too narrow, by a few tenths of an eV or, in the widest, by over 2 eV, so levels may lie further from one edge or both than is given, and one just inside the true gap may be missed. The edges' error also passes into the formation energies of charged states, and of those with a shallow or localised carrier.", "The chemical potentials rest on energies at 0 K in r²SCAN, by our DFT code, of the elements, the host and any competing phases, each relaxed within its symmetry and searched for lower magnetic states in small cells. Those phases were picked from lists of known and predicted crystals by earlier calculations and learned potentials' estimates, so one may have been missed. Unmeasured cells that seem to be only the host with a little of the guest weren't counted.", "Only the nearest neighbours are listed, so longer bonds may be left out."], "on HSE06": ["Our DFT code then relaxed the perfect cell and four of the defect's structures in HSE06, on the same lattice. The perfect cell's atoms moved by up to 0.03 Å, which gained 0.03 eV, and the defect's structures were given the same moves beforehand. The valence-band top and the gap of 5.48 eV are HSE06's by our DFT code for the crystal's own cell, whose atoms were relaxed likewise, but on a k-mesh and with its symmetry kept. That widened the gap by 0.16 eV.", "A carrier is widely spread in the hybrid. Such an electron's level is less sure. The levels beside a charge of −1 aren't settled.", "A charge of −1 isn't counted, since its last carriers are probably the band's own, which only so small a cell holds near the defect.", "At each structure's end our DFT code searched for a lower electronic state, with the net spin free. The atoms were held in that search, so it can miss a state that is lower only once they have moved. For the states that count it found none more than 0.03 eV lower.", "With r²SCAN, VASP also relaxed the states that are stable or nearly so in a larger supercell, of 200 atoms whose images lie 14.2 Å apart, and corrected them likewise. That changed their energies by −0.05 eV at +1, −0.18 eV at 0 and −0.40 eV at −1. HSE06 wasn't run in that cell, and its energies at those charges are given the same changes. Any other charge takes the change of the nearest one that was repeated.", "As the Fermi level rises through the gap, the defect's charge seems to go from +1 to −1. (+1/−1) isn't settled, and came out 5.33 eV above the valence-band top and 0.15 eV below the conduction-band bottom. It takes more than one electron at once, but there the charge 0 lies 0.08 eV higher, so near that a negative U isn't shown.", "Counting from the valence-band top, the study from r²SCAN's energies, in HSE06's gap of 5.32 eV on r²SCAN's structure, has (+1/0) shallow, about 0.014 eV from the conduction-band bottom by a hydrogen-like model.", "At a charge of +1, it has 2 Al at 2.28 Å and 4 La at 2.73 to 3.03 Å, where O had 2 Al at 1.91 Å and 4 La at 2.49 to 2.87 Å. At a charge of −1, it has 2 Al at 2.26 Å and 4 La at 2.83 Å, where O had 2 Al at 1.91 Å and 4 La at 2.49 to 2.87 Å.", "The defect's own relaxation in HSE06 gained 0.02 eV at +1, 0.02 eV at 0 and 0.05 eV at −1. At a charge of −1 a carrier has a wide orbital, which in so small a cell gains up to 0.15 eV too much by exchange with itself, so it may be bound that much less.", "The following capture's numbers are only for information, and aren't settled, since one of its two states isn't counted as stable. At a charge of −1 the defect can capture a hole from the valence-band top, which frees 5.26 eV. The atoms then move, by 0.7 amu^½ Å in mass-weighted distance, and give 0.33 eV to phonons, so the emission peaks at 4.93 eV. Of that relaxation, 0.29 eV is the correction for the cell's size, mostly for the ions' polarisation beyond it. The motion and its forces are only those within the cell. They relax too little within the cell for the phonons' energy to be told from noise, but by a classical estimate the band is 0.31 eV wide at half its height at 300 K. As it came, that energy is 41 meV, for a Huang–Rhys factor of 7.9, which is only for information. The two states' parabolas cross 18.5 eV up, which is the classical barrier to capture without light. Any error in HSE06's gap passes into these energies. This capture is at the level (0/−1), 5.26 eV above the valence-band top and 0.22 eV below the conduction-band bottom. That isn't among the levels above, since the state at a charge of 0 misses being stable by 0.08 eV where it comes nearest. In that state, with one unpaired electron, it has 2 Al at 2.26 Å and 4 La at 2.85 Å, where O had 2 Al at 1.91 Å and 4 La at 2.49 to 2.87 Å.", "Much of the conduction-band bottom lies on La, whose 4f levels r²SCAN misplaces, so the defect's levels are less sure than usual. At a charge of −1 the extra electrons spread widely from each of the search's usual starting structures that settled in PBEsol, whose conduction band lies too low. So three distorted starting structures were relaxed again at a k-point where that band lies 0.26 eV higher. None gave a settled structure with those electrons localised in the gap. A DX centre isn't ruled out.", "HSE06 often makes so wide a gap too narrow, by a few tenths of an eV or, in the widest, by over 2 eV, so levels may lie further from one edge or both than is given, and one just inside the true gap may be missed.", "Only the nearest neighbours are listed, so longer bonds may be left out."], "on DD-RSH-CAM": ["Our DFT code then relaxed the perfect cell and four of the defect's structures in DD-RSH-CAM, on the same lattice. The perfect cell's atoms moved by up to 0.02 Å, which gained 0.02 eV, and the defect's structures were given the same moves beforehand. The valence-band top and the gap of 6.42 eV are DD-RSH-CAM's by our DFT code for the crystal's own cell, whose atoms were relaxed likewise, but on a k-mesh and with its symmetry kept. That widened the gap by 0.10 eV. DD-RSH-CAM's share of exact exchange falls from 100% at short range to 23% at long range, which is the inverse of the crystal's electronic permittivity, and is half way between at 0.3 Å.", "At each structure's end our DFT code searched for a lower electronic state, with the net spin free. The atoms were held in that search, so it can miss a state that is lower only once they have moved. For the states that count it found none more than 0.03 eV lower.", "With r²SCAN, VASP also relaxed the states that are stable or nearly so in a larger supercell, of 200 atoms whose images lie 14.2 Å apart, and corrected them likewise. That changed their energies by −0.05 eV at +1, −0.18 eV at 0 and −0.40 eV at −1. DD-RSH-CAM wasn't run in that cell, and its energies at those charges are given the same changes. Any other charge takes the change of the nearest one that was repeated.", "Its levels in DD-RSH-CAM aren't settled, since at a charge of −1 a carrier has a wide orbital, which in so small a cell gains up to 0.4 eV too much by exchange with itself.", "Counting from the valence-band top, the study from r²SCAN's energies, in HSE06's gap of 5.3 eV, has (+1/0) shallow, about 0.014 eV from the conduction-band bottom by a hydrogen-like model.", "These further numbers aren't settled. By DD-RSH-CAM's own states, at +1, 0 and −1, (+1/−1) lies 0.36 eV below the conduction-band bottom. The energy of so spread an electron depends on the cell. At its one k-point, the perfect crystal's lowest empty level lies 0.48 eV above the conduction-band bottom, and the electron gains up to 0.42 eV by exchange with itself."]}, "run_times": ["HSE06 single point, with a search for lower states, in our DFT code, 2 runs (80 atoms): 240 to 421 s each on 8 vCPUs (AMD EPYC).", "HSE06 relaxation, with a search for lower states, in our DFT code, 5 runs (80 atoms): 300 to 1,070 s each on 8 vCPUs (AMD EPYC, Intel Xeon).", "HSE06 band edges of the host in our DFT code (10 atoms): 9 s on 16 vCPUs (AMD EPYC).", "HSE06 relaxation of the host's own cell in our DFT code (10 atoms): 35 s on 8 vCPUs (Intel Xeon).", "HSE06 band edges of the host in our DFT code (10 atoms): 36 s on 8 vCPUs (Intel Xeon).", "DD-RSH-CAM single point, with a search for lower states, in our DFT code (80 atoms): 349 s on 8 vCPUs (AMD EPYC).", "DD-RSH-CAM relaxation, with a search for lower states, in our DFT code, 5 runs (80 atoms): 354 to 2,992 s each on 8 vCPUs (AMD EPYC, Intel Xeon).", "DD-RSH-CAM band edges of the host in our DFT code (10 atoms): 19 s on 16 vCPUs (AMD EPYC).", "DD-RSH-CAM relaxation of the host's own cell in our DFT code (10 atoms): 54 s on 8 vCPUs (Intel Xeon).", "DD-RSH-CAM band edges of the host in our DFT code (10 atoms): 38 s on 8 vCPUs (AMD EPYC).", "HSE06 single point of a reference in our DFT code, 2 runs (2 to 4 atoms): 10 to 15 s each on 8 vCPUs (AMD EPYC).", "r²SCAN single point, with a search for lower states, in our DFT code, 2 runs (80 atoms): 42 to 47 s each on 8 vCPUs (AMD EPYC).", "r²SCAN single point of a reference in our DFT code, 2 runs (2 to 4 atoms): 4 to 9 s each on 8 vCPUs (AMD EPYC, Intel Xeon)."]}